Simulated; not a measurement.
{"formula": "Ti2NiZn2", "space_group": "P4/nmm", "property": "magnetic moments under pressure", "method": {"name": "r²SCAN, from cells of slightly less and more volume with the shape and atoms relaxed, at 0 K", "program": "dft", "known_error": "In our tests of r²SCAN on three strongly magnetic metals, the net moment's fall with pressure was within 12% of the measured one in two of them, but three times too small in YFe₂, and in 29 crystals whose d ln m/d ln V was 1 or more, another meta-GGA found no magnetic order in half, and typically differed by a factor of two in the rest."}, "notes": ["The remaining notes are on the crystal's structure and ground state.", "r²SCAN can give a metal moments that are too large, or that the real one lacks, and can choose the wrong order."], "caution": "The crystal's structure or ground state is in some doubt; see the notes after the results.", "structure": {"origin_choice": 2, "cell": {"a": 2.938, "c": 16.453}, "sites": [["Ti", "2c", 0.25, 0.25, 0.0553], ["Ti", "2c", 0.25, 0.25, 0.6617], ["Ni", "2c", 0.25, 0.25, 0.8558], ["Zn", "2c", 0.25, 0.25, 0.2295], ["Zn", "2c", 0.25, 0.25, 0.4516]], "relaxed_in": "r²SCAN", "starting_structure": "a calculated one, made by putting other elements into a structure from the Materials Project or the Crystallography Open Database and relaxing it with the learned potential PET-OMat"}, "values": {"log_moment_slope_with_log_volume": 1.07, "hydrostatic_bulk_modulus_GPa": 129}, "ground_state": {"method": "r²SCAN", "program": "dft", "energy_above_hull_meV_per_atom": 74, "magnetic_order": "antiferromagnetic", "kind_of_order_is_decided_in_this_method": false}, "notes_on_the_results": {"notes": ["With 2% less and more volume (steps of 0.02 in ln V), and the shape and atoms relaxed, in the same magnetic order, the pressure changes by +2.69 and −2.46 GPa, which is a bulk modulus of 129 GPa. Each 1% of volume changes a by 0.32% and c by 0.35%.", "The integral of the spin density's size, which is 0.22 μB per atom, changes by −2.00% when squeezed and by +2.29% when stretched, so d ln m/d ln V is 1.07.", "The remaining notes are on the crystal's structure and ground state.", "The magnetic order is undecided, since the lowest states are too close to rank with confidence."]}, "run_times": {"this_property": ["r²SCAN relaxation in a fixed cell, 7 runs (20 atoms, 288 k-points, spin-polarised): from 22 s (1 step) to 71 s (4 steps) on 16 vCPUs (AMD EPYC), summing to 4.0 min."]}}